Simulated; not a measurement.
{"material": "amorphous SiO₂/largely crystalline HfO₂ with an oxide layer of 75% Tb and 25% Y", "family": "dipole layers between amorphous silica and largely crystalline hafnia", "design": {"dopant": "Tb", "codopant": "Y", "share": 25}, "added_cations_1e14_per_cm2": {"Tb": 5.44, "Y": 1.81}, "method": "Learned potentials made this structure. NEP89 quenched the two films, and PET-MAD relaxed them, and then, with every mass set to 25 u, melted the middle of the stack at 5000 K, held it at 3200 K for 4.5 ps, cooled it to 1400 K in 9 ps and then to 100 K, and relaxed it. r²SCAN in our DFT code at 500 eV (PAW, Γ point, dipole correction) then relaxed it for up to 12 steps, towards 0.12 eV/Å. Atoms tagged 0 stayed where the potentials put them, and those tagged 2 moved as one body. The undoped stacks' and crystalline oxides' values were calculated beforehand in our DFT code, with the same PAW files. A threshold shift is the vacuum step of a blank, which is the same stack with a layer of HfO₂, less this stack's. The learned potential is poor for open 4f shells, so it melted Y in place of Tb, and only the DFT relaxation tells the two apart. There Tb is trivalent, with its 4f electrons held in the core, so their levels are left out of the gap.", "check_against_measurements": "This method missed its check: for six elements, differences between mean shifts were 0.32 V off, where 0.25 was allowed and predicting no change gives 0.44. That supports a large change's direction, and not its size. The other quantities are unchecked. No measured shift was compared for Tb. Measured with Y alone, in other stacks: −0.14 V for 0.1 nm of its oxide, and −0.22 V for 0.7 nm (Zheng et al., IEEE Transactions on Electron Devices, 2022).", "limits": "There is no silicon channel, gate metal or fixed charge, and the layer was put at the interface by hand. The potentials have no explicit long-range electrostatics. PET-MAD's energies favour large dipoles more than r²SCAN's do, so it probably exaggerates differences between layers. The slab's free faces can set its gap. The melt's height is fixed by an assumed volume for each oxide, which the added thickness mostly repeats.", "note": "This is one small glass. Its step scatters from glass to glass by 0.6 to 1.2 V, depending on the layer, so only the mean of many is a prediction. A state's shares are as our DFT code divides it among the atoms, and another division would give other shares.", "caution": "Some of these results are doubtful; see the notes after them.", "zero_of_the_shifts": "The blank only adds HfO₂ to HfO₂, which should shift nothing, yet its vacuum step lies 0.26 ± 0.05 V from that of the stack with no layer, for an unknown cause. So the zero of these shifts is unsure by about that much, and those from the blank were mostly more negative than the measured ones.", "threshold_shift_of_all_cells_V": {"mean": -0.45, "standard_error": 0.07, "cells": 126, "mean_from_the_stack_with_no_layer": -0.193}, "r2SCAN": {"vacuum_step_hafnia_less_silica_eV": -1.386, "slab_gap_eV": 4.079, "highest_filled_state_shares": {"O": 0.96, "Si": 0.04, "Hf": 0.0, "Tb": 0.01, "Y": 0.0}, "lowest_empty_state_shares": {"O": 0.54, "Si": 0.01, "Hf": 0.3, "Tb": 0.14, "Y": 0.01}, "threshold_shift_V": -0.436, "largest_force_left_eV_per_angstrom": 0.073, "dopants": {"Tb": {"effective_coordination_number": 5.12, "oxygen_bond_angstrom": 2.247, "share_of_its_oxygens_on_Si": 0.35, "share_of_its_oxygens_on_Hf": 0.69}, "Y": {"effective_coordination_number": 6.05, "oxygen_bond_angstrom": 2.241, "share_of_its_oxygens_on_Si": 0.23, "share_of_its_oxygens_on_Hf": 0.69}}, "Si_O_Si_bridges": 44, "oxygens_on_one_Si": 8, "O_O_bonds": 0}, "structure_from_the_learned_potentials": {"cell_angstrom": [10.5, 10.5, 29.0], "elements": "O O Si O O O O O O Si Si Si Si O O Si O Si O O O Si Si O O Si O O Si O O O O Si O Si Si O O Si O O O O O O O O Si O O O Si O O O O Si Si Si Si O Si Si O O O O O Si O O Hf O O Hf O Hf Hf O O O Hf Hf O O Hf O Hf O Hf O O O Hf O Hf O O O O O Hf O O O O O O O O O O O O O O O O Hf O O Hf Hf O O O Hf O O Hf Hf O O O Hf O O Hf Hf O Hf Hf Hf O Tb Tb Tb O Y O O O Tb Y O O O O Tb O O O Tb", "tags": "11001001010010001110111011101010100111100110100101100101011000010011101021212121212121112222221211111221222211121111211111121122221122221221212211111111111111111111", "positions_angstrom": [[1.274, 1.443, 12.712], [4.328, 8.655, 9.799], [0.344, 5.976, 6.091], [9.718, 9.804, 5.279], [4.542, 3.609, 10.635], [4.152, 6.838, 7.777], [7.251, 0.693, 5.163], [8.69, 3.417, 11.968], [0.529, 8.757, 7.398], [7.009, 10.301, 11.224], [0.458, 9.596, 8.77], [3.5, 6.407, 6.35], [6.423, 6.433, 11.045], [6.832, 5.11, 6.641], [0.654, 3.058, 7.822], [5.507, 4.121, 6.509], [7.063, 10.315, 9.612], [8.995, 9.262, 13.303], [8.255, 5.967, 8.932], [6.113, 8.684, 7.783], [1.685, 2.324, 10.236], [5.676, 3.944, 9.528], [8.747, 7.397, 9.661], [4.323, 5.068, 5.894], [1.644, 6.957, 11.966], [0.549, 7.906, 11.318], [7.429, 5.698, 12.136], [5.189, 3.599, 8.017], [0.524, 2.112, 9.129], [5.562, 2.706, 5.637], [7.293, 7.65, 10.402], [8.28, 10.356, 7.367], [7.784, 1.194, 11.55], [6.818, 10.139, 8.05], [4.544, 0.043, 5.247], [2.334, 1.469, 11.485], [4.584, 3.498, 12.253], [5.454, 10.318, 11.566], [9.348, 8.83, 9.133], [5.759, 1.071, 5.8], [3.595, 9.379, 7.398], [5.121, 6.758, 11.868], [7.044, 3.093, 9.821], [9.48, 6.137, 7.02], [3.688, 2.082, 12.339], [8.721, 3.647, 7.371], [3.735, 7.748, 5.388], [1.133, 8.952, 10.116], [0.486, 8.895, 5.764], [9.571, 2.235, 9.825], [9.915, 6.92, 10.682], [1.92, 6.02, 6.568], [4.563, 8.34, 8.202], [6.194, 5.295, 15.319], [1.916, 9.595, 5.319], [5.969, 5.493, 9.786], [0.292, 7.362, 5.194], [4.073, 9.527, 11.2], [7.581, 4.282, 12.876], [8.717, 0.44, 5.895], [3.476, 9.358, 5.769], [0.119, 4.393, 5.612], [10.071, 3.192, 6.606], [8.246, 2.479, 10.699], [9.642, 1.796, 5.894], [0.574, 0.648, 8.394], [3.596, 8.863, 12.574], [2.978, 0.182, 10.791], [6.148, 3.449, 12.757], [8.234, 5.179, 7.508], [7.756, 9.302, 12.26], [5.866, 0.78, 7.397], [6.659, 6.011, 22.31], [0.874, 3.459, 14.614], [4.911, 7.125, 22.019], [6.521, 7.187, 18.414], [6.658, 4.638, 23.782], [4.935, 4.383, 19.703], [1.412, 3.348, 23.41], [10.095, 8.54, 19.969], [3.161, 4.639, 23.781], [8.222, 6.102, 18.163], [8.411, 8.598, 23.406], [3.124, 2.055, 17.643], [1.413, 9.853, 21.823], [3.402, 0.854, 15.929], [8.398, 4.511, 19.637], [3.17, 3.204, 19.536], [3.159, 6.011, 22.307], [3.16, 9.888, 23.782], [10.16, 0.765, 22.306], [10.16, 4.641, 23.783], [3.161, 2.198, 23.837], [6.661, 7.448, 23.835], [1.286, 9.89, 19.671], [1.412, 4.602, 21.826], [10.186, 7.136, 18.361], [10.075, 5.826, 20.092], [6.654, 3.348, 19.863], [1.218, 3.255, 17.753], [3.158, 6.222, 16.062], [8.409, 4.603, 21.827], [8.411, 3.347, 23.41], [1.468, 8.41, 18.319], [10.161, 2.2, 23.834], [3.16, 7.447, 23.832], [4.911, 1.876, 22.019], [10.161, 7.451, 23.834], [10.196, 3.283, 19.889], [8.54, 3.29, 17.996], [6.477, 7.875, 16.554], [8.409, 9.852, 21.822], [8.528, 0.593, 18.169], [10.155, 0.615, 20.107], [1.498, 0.816, 18.248], [4.611, 8.561, 18.337], [8.41, 7.127, 22.018], [3.203, 5.773, 20.163], [6.581, 5.837, 20.168], [8.671, 10.199, 16.157], [5.002, 5.799, 18.118], [6.689, 0.608, 20.142], [10.157, 1.96, 18.246], [6.66, 0.762, 22.309], [5.03, 3.319, 17.724], [3.158, 0.046, 20.224], [10.16, 9.891, 23.776], [1.412, 8.598, 23.406], [4.91, 9.849, 21.825], [1.412, 1.879, 22.019], [8.525, 9.731, 19.669], [1.413, 4.333, 19.703], [4.911, 4.6, 21.824], [6.661, 2.198, 23.835], [6.661, 9.889, 23.781], [4.911, 8.595, 23.408], [1.309, 5.743, 18.268], [8.41, 1.879, 22.018], [3.16, 0.762, 22.31], [4.666, 4.845, 16.311], [1.41, 7.128, 22.017], [5.046, 9.954, 19.755], [10.16, 6.013, 22.31], [4.911, 3.347, 23.408], [10.148, 6.386, 16.377], [4.997, 9.814, 16.405], [3.417, 6.784, 13.025], [8.076, 6.428, 15.581], [9.158, 0.192, 14.07], [2.656, 2.284, 14.334], [8.624, 8.407, 14.658], [6.791, 8.637, 19.725], [8.964, 8.717, 17.654], [3.074, 6.996, 18.262], [6.754, 1.948, 18.172], [4.792, 0.706, 18.163], [10.324, 8.807, 12.498], [6.82, 0.371, 16.164], [3.155, 3.48, 16.086], [1.226, 4.897, 16.168], [3.734, 4.398, 13.295], [9.823, 1.402, 16.19], [8.397, 4.282, 14.263], [9.74, 2.334, 13.991]]}, "structure_after_r2SCAN": {"cell_angstrom": [10.5, 10.5, 29.0], "elements": "O O Si O O O O O O Si Si Si Si O O Si O Si O O O Si Si O O Si O O Si O O O O Si O Si Si O O Si O O O O O O O O Si O O O Si O O O O Si Si Si Si O Si Si O O O O O Si O O Hf O O Hf O Hf Hf O O O Hf Hf O O Hf O Hf O Hf O O O Hf O Hf O O O O O Hf O O O O O O O O O O O O O O O O Hf O O Hf Hf O O O Hf O O Hf Hf O O O Hf O O Hf Hf O Hf Hf Hf O Tb Tb Tb O Y O O O Tb Y O O O O Tb O O O Tb", "tags": "11001001010010001110111011101010100111100110100101100101011000010011101021212121212121112222221211111221222211121111211111121122221122221221212211111111111111111111", "positions_angstrom": [[1.293, 1.493, 12.548], [4.361, 8.667, 9.796], [0.344, 5.976, 6.091], [9.718, 9.804, 5.279], [4.524, 3.737, 10.574], [4.152, 6.838, 7.777], [7.251, 0.693, 5.163], [8.65, 3.599, 11.851], [0.529, 8.757, 7.398], [7.033, 10.406, 11.186], [0.458, 9.596, 8.77], [3.5, 6.407, 6.35], [6.398, 6.545, 10.981], [6.832, 5.11, 6.641], [0.654, 3.058, 7.822], [5.507, 4.121, 6.509], [7.046, 10.407, 9.591], [9.129, 9.388, 13.13], [8.282, 5.975, 8.935], [6.113, 8.684, 7.783], [1.748, 2.363, 10.131], [5.675, 4.04, 9.488], [8.763, 7.422, 9.652], [4.323, 5.068, 5.894], [1.71, 6.917, 11.867], [0.623, 7.896, 11.257], [7.411, 5.848, 12.089], [5.189, 3.599, 8.017], [0.529, 2.114, 9.112], [5.562, 2.706, 5.637], [7.293, 7.725, 10.321], [8.28, 10.356, 7.367], [7.712, 1.348, 11.523], [6.818, 10.139, 8.05], [4.544, 0.043, 5.247], [2.391, 1.502, 11.364], [4.6, 3.573, 12.172], [5.502, 10.296, 11.623], [9.373, 8.866, 9.145], [5.759, 1.071, 5.8], [3.595, 9.379, 7.398], [5.114, 6.891, 11.813], [7.054, 3.2, 9.737], [9.48, 6.137, 7.02], [3.724, 2.153, 12.219], [8.721, 3.647, 7.371], [3.735, 7.748, 5.388], [1.2, 8.939, 10.066], [0.486, 8.895, 5.764], [9.587, 2.249, 9.842], [9.924, 6.947, 10.68], [1.92, 6.02, 6.568], [4.563, 8.34, 8.202], [6.067, 5.567, 14.801], [1.916, 9.595, 5.319], [5.96, 5.59, 9.728], [0.292, 7.362, 5.194], [4.104, 9.558, 11.176], [7.536, 4.425, 12.811], [8.717, 0.44, 5.895], [3.476, 9.358, 5.769], [0.119, 4.393, 5.612], [10.071, 3.192, 6.606], [8.231, 2.589, 10.637], [9.642, 1.796, 5.894], [0.574, 0.648, 8.394], [3.546, 8.973, 12.56], [3.07, 0.232, 10.681], [6.158, 3.527, 12.658], [8.234, 5.179, 7.508], [7.933, 9.401, 12.056], [5.866, 0.78, 7.397], [6.587, 6.404, 21.876], [0.844, 3.741, 14.214], [4.838, 7.518, 21.586], [6.44, 7.547, 17.998], [6.586, 5.031, 23.349], [4.878, 4.761, 19.266], [1.34, 3.74, 22.977], [10.046, 8.911, 19.581], [3.089, 5.032, 23.347], [8.118, 6.413, 17.711], [8.338, 8.991, 22.972], [3.069, 2.353, 17.331], [1.341, 10.246, 21.39], [3.33, 1.133, 15.635], [8.33, 4.866, 19.21], [3.118, 3.575, 19.142], [3.087, 6.404, 21.874], [3.087, 10.281, 23.348], [10.088, 1.158, 21.872], [10.088, 5.034, 23.349], [3.088, 2.59, 23.403], [6.588, 7.84, 23.401], [1.22, 10.24, 19.252], [1.339, 4.995, 21.393], [10.128, 7.486, 17.964], [9.99, 6.211, 19.661], [6.598, 3.729, 19.445], [1.121, 3.602, 17.416], [3.097, 6.501, 15.538], [8.336, 4.996, 21.394], [8.338, 3.74, 22.976], [1.381, 8.763, 17.884], [10.088, 2.592, 23.401], [3.087, 7.84, 23.399], [4.838, 2.269, 21.586], [10.088, 7.843, 23.4], [10.106, 3.665, 19.518], [8.489, 3.637, 17.586], [6.362, 8.154, 16.111], [8.336, 10.245, 21.388], [8.466, 0.928, 17.781], [10.096, 0.982, 19.693], [1.418, 1.155, 17.842], [4.556, 8.909, 17.927], [8.337, 7.52, 21.585], [3.149, 6.163, 19.707], [6.482, 6.23, 19.732], [8.636, 10.487, 15.828], [4.941, 6.131, 17.632], [6.624, 0.98, 19.723], [10.086, 2.308, 17.886], [6.588, 1.155, 21.876], [5.005, 3.652, 17.323], [3.095, 0.45, 19.776], [10.087, 10.284, 23.342], [1.339, 8.991, 22.973], [4.838, 10.242, 21.392], [1.339, 2.272, 21.586], [8.453, 10.072, 19.276], [1.344, 4.697, 19.284], [4.839, 4.993, 21.391], [6.589, 2.59, 23.402], [6.588, 10.282, 23.348], [4.838, 8.988, 22.975], [1.249, 6.094, 17.854], [8.338, 2.271, 21.585], [3.088, 1.155, 21.877], [4.598, 5.093, 15.862], [1.338, 7.52, 21.584], [4.99, 10.317, 19.332], [10.087, 6.406, 21.877], [4.839, 3.739, 22.974], [10.099, 6.743, 16.011], [4.966, 10.128, 15.955], [3.436, 6.88, 13.059], [7.995, 6.649, 15.26], [9.29, 0.35, 13.81], [2.576, 2.5, 14.106], [8.633, 8.643, 14.489], [6.714, 9.003, 19.312], [8.813, 9.02, 17.336], [3.013, 7.344, 17.75], [6.707, 2.292, 17.767], [4.78, 1.046, 17.748], [10.474, 8.834, 12.446], [6.803, 0.688, 15.749], [3.033, 3.765, 15.833], [1.116, 5.195, 15.758], [3.777, 4.457, 13.246], [9.807, 1.703, 15.855], [8.371, 4.409, 14.181], [9.737, 2.52, 13.706]]}, "notes_on_the_results": {"known_limit": "Where our DFT code holds a lanthanide's 4f shell in the core, it uses pslibrary's PAW files with an added f projector. That projector was set by agreement with VASP, so a repeat in VASP isn't wholly independent. "}, "run_times": ["melt and quench of 2 cells with the learned potential PET-MAD, 64 runs (164 atoms): 2,499 to 4,549 s each on 4 vCPUs (AMD EPYC, Intel Xeon).", "r²SCAN relaxation in our DFT code, 127 runs (164 atoms): 147 to 1,082 s each on 16 vCPUs (AMD EPYC, Intel Xeon).", "HSE06 single point in our DFT code, 4 runs (164 atoms): 562 to 1,181 s each on 16 vCPUs (AMD EPYC, Intel Xeon)."]}